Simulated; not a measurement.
{"formula": "K2Pt(CN)6", "space_group": "P-31m", "property": "Bader charges", "method": {"name": "r²SCAN, with Bader's analysis of the density", "program": "our DFT code", "known_error": "In our tests on over 100 crystals, our DFT code's and VASP's mean charges of an element differed by 0.01 e in the median, and by about 0.3 e at most, in perchlorates, where our DFT code's match a calculation with all the electrons."}, "notes": ["A Bader charge is not an oxidation state: in a salt it's usually smaller, and in an alloy it also counts how the atoms share the space.", "Our own script averages the atoms' charges, and gives any maximum of the density on a bond between two like atoms of a non-metal or metalloid to those atoms.", "The values leave out spin–orbit coupling.", "The remaining notes are on the crystal's structure and ground state.", "The gap in r²SCAN is typically 20 to 30% too narrow, by our tests."], "structure": {"cell": {"a": 7.427, "c": 6.701}, "sites": [["K", "2c", "1/3", "2/3", 0], ["Pt", "1b", 0, 0, 0.5], ["C", "6k", 0.2204, 0, 0.3256], ["N", "6k", 0.3457, 0, 0.2233]], "relaxed_in": "r²SCAN", "starting_structure": "a measured one from the Crystallography Open Database"}, "values": {"mean_charges_e": {"K": 0.9, "Pt": 1.07, "C": 0.91, "N": -1.39}, "mean_basin_volumes_Å3": {"K": 21.5, "Pt": 14.4, "C": 11.3, "N": 24.4}}, "ground_state": {"method": "r²SCAN", "program": "our DFT code", "energy_above_hull_meV_per_atom": 193, "magnetic_order": "none"}, "notes_on_the_results": {"notes": ["The basins leave out 15% of the cell, where the density is under 0.001 electrons per bohr³."]}, "run_times": {"this_property": ["Our DFT code, r²SCAN single point with Bader charges (15 atoms, 150 k-points): 18 s on 4 vCPUs (AMD EPYC)."]}}